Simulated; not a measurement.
{"formula": "Mg4Se3S", "space_group": "Pm-3m", "property": "Seebeck coefficient against doping and temperature", "of": {"carriers": "electrons"}, "method": {"name": "Boltzmann equation at a constant relaxation time, on HSE06's bands with spin–orbit coupling, as our own script fitted them to its levels and r²SCAN's", "program": "The DFT code and BoltzTraP2 26.3.1", "known_error": "In our only tests with gaps over 1 eV in r²SCAN, on three oxides and TiCoSb, whose gaps reach 2.2 eV, it fell short of all 14 measured coefficients, typically by a third."}, "notes": ["BoltzTraP2 interpolated the bands from 122 k-points that symmetry leaves distinct, and misses further points near the edges by about 1 meV.", "Each mass is that of one parabolic band with as many electrons and the same conductivity or Seebeck coefficient.", "While one sign of carrier conducts, the coefficient depends on how the relaxation time changes with energy, and not on its length. The second set of values has scattering in proportion to the density of states, which in doped crystals missed measurements by more, nearly always falling short, and sometimes had the wrong sign.", "Doping only moves the Fermi level in the static crystal's bands, which is crude at 10²¹ per cm³. Phonon drag and polarons are left out, and whether the crystal can be so doped or so heated isn't calculated.", "The remaining notes are on the crystal's structure and ground state.", "The gap in r²SCAN is typically 20 to 30% too narrow, by our tests."], "caution": "Some of these results are doubtful; see the notes after them.", "values": {"net_doping_per_cm3": [1e+18, 1e+19, 1e+20, 1e+21], "seebeck_coefficient_microvolt_per_K": {"300 K": [-341, -159, -72, null], "600 K": [-453, -264, -130, null], "900 K": [-534, -341, -178, null]}, "seebeck_coefficient_with_scattering_by_density_of_states_microvolt_per_K": {"300 K": [-288, -115, -15, null], "600 K": [-375, -185, -51, null], "900 K": [-436, -243, -90, null]}, "conductivity_over_relaxation_time_1e18_per_ohm_m_s": {"300 K": [0.091, 0.9, 8.3, null], "600 K": [0.088, 0.87, 8.3, null], "900 K": [0.084, 0.84, 8.1, null]}, "fermi_level_above_the_conduction_band_bottom_eV": {"300 K": [-0.03, 0.04, 0.21, null], "600 K": [-0.13, 0.0, 0.19, null], "900 K": [-0.26, -0.07, 0.16, null]}, "conductivity_mass_in_electron_masses": {"300 K": [0.31, 0.31, 0.34, null], "600 K": [0.32, 0.32, 0.34, null], "900 K": [0.33, 0.34, 0.35, null]}, "seebeck_mass_in_electron_masses": {"300 K": [0.3, 0.31, 0.53, null], "600 K": [0.37, 0.38, 0.54, null], "900 K": [0.46, 0.47, 0.57, null]}, "highest_power_factor_over_relaxation_time_1e10_W_per_m_K2_s": {"300 K": 4.8, "600 K": 16, "900 K": 32}, "doping_at_that_power_factor_per_cm3": {"300 K": 2e+20, "600 K": 3e+20, "900 K": 4e+20}, "seebeck_coefficient_at_that_power_factor_microvolt_per_K": {"300 K": -57, "600 K": -88, "900 K": -108}, "with_a_coefficient_of_at_least_100_microvolt_per_K": {"highest_power_factor_over_relaxation_time_1e10_W_per_m_K2_s": {"300 K": 2.4, "600 K": 16}, "doping_at_that_power_factor_per_cm3": {"300 K": 3e+19, "600 K": 2e+20}, "seebeck_coefficient_at_that_power_factor_microvolt_per_K": {"300 K": -101, "600 K": -100}}, "gap_of_these_bands_eV": 2.68}, "structure": {"cell": {"a": 5.41}, "sites": [["Mg", "1a", 0, 0, 0], ["Mg", "3c", 0, 0.5, 0.5], ["Se", "3d", 0.5, 0, 0], ["S", "1b", 0.5, 0.5, 0.5]], "relaxed_in": "r²SCAN", "starting_structure": "a calculated one from the Alexandria database"}, "ground_state": {"method": "r²SCAN", "program": "dft", "energy_above_hull_meV_per_atom": 24, "magnetic_order": "none"}, "notes_on_the_results": {"notes": ["The bands are r²SCAN's, corrected by a fit to HSE06's own levels at 41 k-points. Near the edges the fit misses a point that is left out of it by about 1 meV, on average.", "The bands have a gap of 2.68 eV, against a gap of 2.49 eV in r²SCAN with spin–orbit coupling.", "Within 0.3 eV of their bottom, the conduction bands have minima at Γ (one valley) and at Γ (one valley, shared by 2 bands, 0.18 eV higher).", "A null Seebeck coefficient at one doping is where the Fermi level would lie over 0.5 eV beyond the gap, which wasn't calculated.", "The highest power factor is sought among the dopings of 10¹⁷ to 10²¹ per cm³ that give the coefficient the carriers' own sign, and leave the Fermi level within 0.5 eV of the gap. At 300 and 600 K its coefficient is under 100 μV/K in size, so the carriers' own conduction of heat would leave a poor thermoelectric.", "The remaining notes are on the crystal's structure and ground state.", "Another structure of this formula, one from Alexandria in space group Pmn2_1, lies 16 meV per atom below the crystal."]}, "run_times": {"this_property": ["r²SCAN+SOC single point with band energies, 3 runs (8 atoms, 54 k-points): from 9 s (bands at 4 k-points) to 14 s (bands at 19 k-points) on 4 vCPUs (AMD EPYC), summing to 37 s.", "r²SCAN+SOC single point with band energies, 2 runs (8 atoms, 54 k-points): 9 s (bands at 39 k-points) and 11 s (bands at 69 k-points) on 16 vCPUs (AMD EPYC).", "Gaussian-process model of a hybrid's correction to the bands, 3 runs: 1 to 2 s each on 4 vCPUs (AMD EPYC), summing to 5 s.", "HSE06+SOC single point with band energies, 2 runs (8 atoms, 3×3×3 k-mesh, light settings): 43 s (bands at 16 k-points) and 64 s (bands at 21 k-points) on 16 vCPUs (AMD EPYC).", "BoltzTraP2, band interpolation and Boltzmann transport (8 atoms, 12 bands, 122 irreducible k-points): 6 s on 4 vCPUs (AMD EPYC).", "BoltzTraP2, band interpolation and search for valleys (8 atoms, 12 bands, 122 irreducible k-points): 3 s on 4 vCPUs (AMD EPYC).", "Together these used 37 vCPU-minutes."]}}